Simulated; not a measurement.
{"formula": "Ba3Ag2S4", "space_group": "C2/m", "property": "orbital make-up of the electronic states", "method": {"name": "r²SCAN+rVV10, with Löwdin's projections of the states", "program": "our DFT code", "known_error": "In our tests on 61 crystals, our DFT code and VASP agreed within 0.05 eV on a centre and 1 point on a share nine times in ten, but another choice of orbitals often changes a share by 10 to 60% of itself, and typically moves a centre by 0.1 eV, or by 0.3 for an early metal's d and 0.7 for a metal's p."}, "notes": ["Our DFT code projects the states on free atoms' orbitals, made orthogonal by Löwdin's method, and our own script averages over energy, so counts and shares are approximate.", "A shell's centre is the mean energy of the middle 80% of its filled states, over all its element's atoms, and its marks are the means around their 10% and 90% points. Its count includes its share of the bonds, so a formally empty shell has one too.", "Energies are from the valence-band top, and states are counted down to −12 eV, or −17 for Ba 5p and S 3p. A shell may have gaps between its marks, so its centre is a mean and needn't be a level. Weight in a distant band can pull a mark far out, and the centre too.", "The shares of the highest filled and the lowest empty state are means over any states that are degenerate with them. Those within 0.3 eV can differ, since a flatter band nearby can outweigh that state.", "The rest of the states lies in shells that aren't named, such as most elements' outer s, or in no orbital, as between the atoms. At the lowest empty state it is so large that the named shells are a poor description. Most metals' empty p shells aren't projected on, so their neighbours' counts and shares take in part of that weight.", "The empty d shell of Ba is projected on for the shares, and not for the counts.", "The d shell of Ba is wide enough to take in part of the neighbours' states, so its weight in the filled states can be too high.", "These states are calculated without spin–orbit coupling, which would split Ba 5p.", "The remaining notes are on the crystal's structure and ground state.", "r²SCAN+rVV10 puts Cu's and Ag's filled d levels too high, so such a compound's gap is typically 0.6 to 1.1 eV too narrow, and can close."], "values": {"filled_shells": {"Ag 4d": {"electrons_per_atom": 9.9, "centre_eV": -3.27, "lower_mark_eV": -4.1, "upper_mark_eV": -1.3}, "Ba 5p": {"electrons_per_atom": 6.0, "centre_eV": -12.24, "lower_mark_eV": -13.1, "upper_mark_eV": -10.9}, "S 3p": {"electrons_per_atom": 5.3, "centre_eV": -1.74, "lower_mark_eV": -3.8, "upper_mark_eV": -0.5}}, "shares_within_0.3_eV_of_the_valence_band_top_percent": {"S 3p": 72, "Ag 4d": 21, "Ba 5d": 5, "the rest": 3}, "shares_within_0.3_eV_of_the_conduction_band_bottom_percent": {"Ba 5d": 59, "S 3p": 9, "Ag 4d": 1, "the rest": 31}, "shares_of_the_highest_filled_state_percent": {"S 3p": 75, "Ag 4d": 20, "Ba 5d": 3, "the rest": 2}, "shares_of_the_lowest_empty_state_percent": {"S 3p": 15, "Ba 5d": 7, "the rest": 78}}, "structure": {"cell": {"a": 14.461, "b": 4.246, "c": 9.272, "beta": 124.04}, "sites": [["Ag", "4i", 0.3161, 0, 0.625], ["Ba", "2a", 0, 0, 0], ["Ba", "4i", 0.3662, 0, 0.278], ["S", "4i", 0.0833, 0, 0.4015], ["S", "4i", 0.32, 0, 0.9065]], "relaxed_in": "r²SCAN+rVV10", "starting_structure": "a calculated one from the Alexandria database"}, "ground_state": {"method": "r²SCAN+rVV10", "program": "our DFT code", "energy_above_hull_meV_per_atom": 10, "magnetic_order": "none"}, "notes_on_the_results": {"notes": ["The highest energy at which Ba 5p holds most of the states is −11.72 eV, with no empty range between that and the next filled states."]}, "run_times": {"this_property": ["Our DFT code, r²SCAN+rVV10 single point with density of states, 2 runs (9 atoms, 7×7×7 k-mesh, 14×14×14 k-mesh for the density of states): 53 to 59 s each on 16 vCPUs (AMD EPYC).", "Of these, the runs added for the analysis of the shells (methods run: r²SCAN+rVV10) used 16 vCPU-minutes.", "Of these, the runs added for the analysis of the band edges (methods run: r²SCAN+rVV10) used 14 vCPU-minutes.", "A calculation may also rest on runs that weren't added for it."]}}